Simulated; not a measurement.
{"formula": "Rb2ReBr5F", "space_group": "I4mm", "property": "magnetic ground state among collinear orders", "method": {"name": "r²SCAN+rVV10", "program": "dft", "known_error": "On insulators without a U in our tests, it told rightly whether a magnet has a net moment or is an antiferromagnet in 124 of 135, missed measured ordered moments by 0.4 μB on average, and gave an order to 9 of 22 that really have none. Its competing phases and elements may have used any of our builds. Put on one zero, their energies agreed within 0.13 meV per atom in nine of ten, but about one magnetic run in fifty ended in another state."}, "notes": ["The moments are spins alone, and a site's is that within a sphere whose radius is about 0.4 of its atom's shortest bond. That holds only a third to three quarters of a 4d or 5d ion's spin.", "A label such as Br1 counts that element's sites, in the structure's order.", "The values with spin–orbit coupling rest on a further run, with no atom moved and the spins started along c. All the others leave it out.", "Without a U, the gap in r²SCAN+rVV10 of a compound with moments on an open d shell can be several times too narrow.", "The magnetic orders were compared without spin–orbit coupling, which is strong on Re, and can change which is lowest."], "caution": "Some of these results are doubtful; see the notes after them.", "structure": {"cell": {"a": 7.353, "c": 10.092}, "sites": [["Rb", "4b", 0, 0.5, 0], ["Re", "2a", 0, 0, 0.2484], ["Br", "2a", 0, 0, 0.0007], ["Br", "8c", 0.2422, 0.2422, 0.2512], ["F", "2a", 0, 0, 0.4415]], "relaxed_in": "r²SCAN+rVV10", "starting_structure": "a calculated one from the Alexandria database"}, "values": {"magnetic_order": "antiferromagnetic", "kind_of_order_is_decided_in_this_method": true, "net_moment_μB_per_formula_unit": 0.0, "site_moments_μB": {"Re": [1.33, -1.33], "Br1": [0.04, -0.04], "F": [0.11, -0.11]}, "with_spin_orbit": {"sizes_of_spin_moments_μB": {"Re": 1.3}}, "without_it_on_the_same_k_points": {"sizes_of_spin_moments_μB": {"Re": 1.33}}, "list_of_orders": [{"order": "the ground state's order (spins opposed in half of the Re–Re pairs at 7.25 Å and all at 7.35 Å)", "energy_meV_per_magnetic_atom": -12.4}, {"order": "spins opposed in half of the Re–Re pairs at 7.25 Å and half at 7.35 Å", "energy_meV_per_magnetic_atom": -8.3}, {"order": "spins opposed in all of the Re–Re pairs at 7.25 Å and none at 7.35 Å", "energy_meV_per_magnetic_atom": -8.0}, {"order": "parallel spins", "energy_meV_per_magnetic_atom": 0}]}, "ground_state": {"method": "r²SCAN+rVV10", "program": "dft", "energy_above_hull_meV_per_atom": 36}, "notes_on_the_results": {"notes": ["By their coarse meshes of k-points, the list's energies can be several meV off.", "Spins are opposed in half of the Re–Re pairs at 7.25 Å and in all at 7.35 Å. The spins form alternating (110) layers, 5.2 Å apart. With its spins parallel, the net moment is 3.00 μB per formula unit, which counts the spin outside the spheres too.", "This is the lowest state found from five collinear starts. The list's distances and energies, per Re, are from rougher runs with fewer k-points, on the structure relaxed from parallel spins. With the full k-points, and relaxed only where that promised a gain, this state lies 12.3 meV per Re below parallel spins. Relaxing this order promised next to no gain, so its structure is the one to which the parallel start relaxed. The list leaves out the state without moments, which lies at +1374."]}}